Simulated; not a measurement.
{"formula": "Ac2TiVS6", "space_group": "P2_1/c", "property": "magnetocrystalline anisotropy and orbital moments", "method": {"name": "r²SCAN with spin–orbit coupling, in the projected form, by second variation, without the spins' canting", "program": "dft", "known_error": "On insulators with first-row d³ or high-spin d⁵ ions in our tests, it missed the measured anisotropy by up to 0.35 meV per magnetic atom. On eight of those in the DFT code, second variation missed by up to 0.13 meV, which was half of that crystal's measured value, and gave the wrong sign for one with a tiny anisotropy. r²SCAN has no unique form for spins that can tilt. On 60 random magnets with small cells, in the DFT code but with older PAW data and coarser k-meshes, the spin–orbit part in its multicollinear form, which we trust less, differed from the projected form's by a median of 21%, and had the other sign for 6."}, "notes": ["With so heavy an element, second variation can be a third off a self-consistent result.", "The anisotropy is for 0 K, and includes the dipolar energy. We haven't tested the orbital moments against measurements.", "The remaining notes are on the crystal's structure and ground state.", "r²SCAN can choose the wrong magnetic order, or give one to a crystal that really has none."], "caution": "Some of these results are doubtful; see the notes after them.", "structure": {"cell": {"a": 6.586, "b": 7.046, "c": 11.562, "beta": 124.55}, "sites": [["Ac", "4e", 0.274, 0.0816, 0.7501], ["Ti", "2a", 0, 0, 0], ["V", "2d", 0.5, 0, 0.5], ["S", "4e", 0.1686, 0.0066, 0.2476], ["S", "4e", 0.232, 0.7015, 0.0408], ["S", "4e", 0.3452, 0.1947, 0.0411]], "relaxed_in": "r²SCAN", "starting_structure": "a calculated one from the Alexandria database"}, "values": {"anisotropy_constant_MJ_per_m3": 0.011, "anisotropy_energy_meV_per_magnetic_atom": 0.015, "easy_axis": "[0.81 0 1]", "hard_axis": "[1 0 0.08]", "direction_is_clear_of_the_known_error": false, "orbital_moments_μB": {"spins along [0.81 0 1]": {"Ti": -0.005, "V": -0.025}, "spins along b": {"Ti": 0.0, "V": -0.024}}}, "ground_state": {"method": "r²SCAN", "program": "dft", "energy_above_hull_meV_per_atom": 0, "magnetic_order": "antiferromagnetic"}, "notes_on_the_results": {"notes": ["In the calculated order, spins are parallel out to 6.59 Å, and opposed in all of the V–V pairs at 6.78 Å and in none at 7.05 Å. The real crystal's pattern can be another.", "Spin–orbit coupling is added to the collinear state by second variation. In r²SCAN the spin moments within atomic spheres are V ±2.16 μB. Without spin–orbit coupling, and on a rough k-mesh, the gap is about 0.4 eV.", "The easiest direction comes out as [0.81 0 1]. Spins along b cost 0.0154 meV per magnetic atom more, and along [1 0 0.08], the hardest, 0.0206. The barrier between the first two is K = 0.0112 MJ/m³, to within about 0.0007 from the k-points and their smearing. K is less than semilocal functionals usually miss by in an insulator, so which direction is easier isn't settled.", "In meV per magnetic atom, the energy along b less that along [0.81 0 1] is made of +0.0207 from spin–orbit coupling in second variation and −0.0053 from the dipolar fields between the atoms (without a sample's shape). Half the change in each element's spin–orbit energy is Ac +0.0083, Ti −0.0043, V +0.0150, S +0.0019. That splits what two elements cause together equally between them, and would add up to the first part if second order were exact.", "Orbital moments are means over a site's atoms, projected on orthogonalised (Löwdin) atomic orbitals, in second variation, and positive where parallel to the atom's spin.", "The dipolar part is summed over the spin density of the run without spin–orbit coupling. It leaves out each atom's field on itself, taking an atom to be all the points that lie nearest to it. With touching spheres as the atoms, it would be −0.0054 meV per magnetic atom, in place of −0.0053.", "In its projected form, r²SCAN sees the spin density only along the direction that is being tested, so a tilt of the spins away from that direction has no exchange field. Symmetry lets the spins cant when they lie along some of these directions. The projected form leaves out the energy of that canting, which can exceed the whole anisotropy, and reverse its sign. Second variation in the multicollinear form, which includes canting but can also give an ion a false anisotropy, above all one of spin ½, would make the whole energy along b less that along [0.81 0 1] +0.0133 meV per magnetic atom, in place of +0.0154, and [1 0 0.73] the easiest direction.", "The finest k-mesh has 288 points, with a smearing of 0.05 eV. The directions are compared by their free energies at that smearing. The PAW data and the cutoff, of 429 eV, are the defaults of the DFT code.", "The remaining notes are on the crystal's structure and ground state.", "Without a U, the gap in r²SCAN of a compound with moments on an open d shell can be several times too narrow."]}, "run_times": {"this_property": ["r²SCAN single point (20 atoms, 36 k-points, spin-polarised): 20 s on 8 vCPUs (Intel Xeon).", "NumPy and SciPy, dipolar sum over the spin density: 11 s on 8 vCPUs (Intel Xeon).", "r²SCAN single point with force-theorem magnetic anisotropy, continued from the converged state, 2 runs (20 atoms, 36 k-points, 288-point k-mesh for the non-self-consistent bands, spin-polarised): 3.4 to 4.2 min each on 8 vCPUs (Intel Xeon).", "Together these used 64 vCPU-minutes."]}}